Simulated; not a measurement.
{"material": "amorphous SiO₂/largely crystalline HfO₂ with an oxide layer of Pa, at 3.6×10¹⁴ cations/cm²", "family": "thinner and thicker dipole layers between amorphous silica and largely crystalline hafnia", "design": {"dopant": "Pa", "codopant": null, "share": 50, "cations": 4}, "added_cations_1e14_per_cm2": {"Pa": 3.63}, "method": "Learned potentials made this structure. NEP89 quenched the two films, and PET-MAD relaxed them, and then, with every mass set to 25 u, melted the middle of the stack at 5000 K, held it at 3200 K for 4.5 ps, cooled it to 1400 K in 9 ps and then to 100 K, and relaxed it. r²SCAN at 500 eV (PAW, Γ point, dipole correction) then relaxed it for up to 12 steps, towards 0.12 eV/Å. Atoms tagged 0 stayed where the potentials put them, and those tagged 2 moved as one body. The undoped stacks' and crystalline oxides' values were calculated beforehand in the DFT code, with the same PAW files. A threshold shift is the vacuum step of a blank, which is the same stack with a layer of HfO₂, less this stack's. The blank's layer has as many cations as this one. What HSE06 adds to the blank is taken from a blank with eight. No cell was tested for whether bonds still join the silica to the hafnia.", "check_against_measurements": "At this dose the method failed its check. With La, Al and Y, mean shifts from the blank were 0.165 V off, where predicting no shift gives 0.166, though the three came out in the measured order. From the stack with no layer, which wasn't the check's zero, they were 0.05 V off. The measured values were interpolated or scaled from other doses, and the other elements and quantities are unchecked at this one. No measured shift was compared for Pa.", "limits": "There is no silicon channel, gate metal or fixed charge, and the layer was put at the interface by hand. The potentials have no explicit long-range electrostatics. PET-MAD's energies favour large dipoles more than r²SCAN's do, so it probably exaggerates differences between layers. The slab's free faces can set its gap. The melt's height is fixed by an assumed volume for each oxide, which the added thickness mostly repeats.", "note": "This is one small glass. Its step scatters from glass to glass by 0.6 to 1.2 V, depending on the layer, so only the mean of many is a prediction. A state's shares are as the DFT code divides it among the atoms, and another division would give other shares.", "zero_of_the_shifts": "The blank only adds HfO₂ to HfO₂, which should shift nothing, yet its vacuum step lies 0.21 ± 0.05 V from that of the stack with no layer, for an unknown cause. So the zero of these shifts is unsure by about that much, and those from the blank were mostly more negative than the measured ones.", "threshold_shift_of_all_cells_V": {"mean": -0.233, "standard_error": 0.067, "cells": 126, "mean_from_the_stack_with_no_layer": -0.027}, "r2SCAN": {"vacuum_step_hafnia_less_silica_eV": -1.046, "slab_gap_eV": 3.134, "highest_filled_state_shares": {"O": 0.95, "Si": 0.0, "Hf": 0.04, "Pa": 0.0}, "lowest_empty_state_shares": {"O": 0.09, "Si": 0.0, "Hf": 0.0, "Pa": 0.91}, "threshold_shift_V": -1.201, "largest_force_left_eV_per_angstrom": 0.077, "dopants": {"Pa": {"effective_coordination_number": 5.12, "oxygen_bond_angstrom": 2.161, "share_of_its_oxygens_on_Si": 0.68, "share_of_its_oxygens_on_Hf": 0.26}}, "Si_O_Si_bridges": 39, "oxygens_on_one_Si": 18, "O_O_bonds": 0}, "structure_from_the_learned_potentials": {"cell_angstrom": [10.5, 10.5, 28.0], "elements": "O O O O Si Si O Si Si Si Si O O Si O O O O Si O O O Si O O O Si Si O Si Si Si Si O O O O Si O O O Si O Si O O O O Si O O O O O O Si Si O Si O O O O O Si O O O O Si O O Hf O O O O O O O O O O O O O O Hf O Hf O Hf O O Hf O O O O O Hf Hf O Hf O O O O O Hf O Hf Hf Hf O Hf O Hf O Hf O O O O O O Hf Hf Hf O Hf O O O Hf Hf Hf O O O O Hf Hf O Pa O O O O O Pa O Pa O O O O Pa", "tags": "11100110101111110100100100100100010101110111101110000011010011101010010111211112112221122211221212112121222222211222121212121112221211212112111211111111111111", "positions_angstrom": [[1.472, 4.398, 10.974], [8.721, 10.037, 15.304], [0.968, 6.768, 9.953], [1.158, 9.436, 7.17], [10.282, 9.322, 7.977], [7.668, 6.431, 11.862], [2.754, 0.248, 13.322], [3.871, 9.848, 6.485], [2.367, 3.485, 11.919], [7.702, 5.45, 6.436], [3.366, 0.434, 9.276], [4.334, 6.984, 10.919], [8.845, 7.174, 11.088], [6.07, 7.118, 14.277], [3.694, 2.986, 11.127], [4.548, 6.706, 13.687], [6.388, 6.367, 6.237], [0.158, 0.893, 14.14], [8.786, 3.986, 8.829], [4.925, 8.612, 6.315], [10.247, 4.576, 9.042], [4.45, 1.598, 8.806], [5.206, 7.167, 6.998], [9.822, 1.523, 10.389], [5.641, 7.363, 8.563], [8.546, 9.056, 5.397], [3.951, 7.571, 12.401], [4.771, 2.083, 7.293], [7.656, 3.997, 5.702], [1.086, 5.204, 9.653], [1.164, 9.407, 5.559], [3.706, 4.853, 7.893], [9.131, 0.048, 5.8], [4.803, 4.97, 9.122], [3.899, 6.18, 6.957], [8.153, 3.532, 10.217], [9.299, 10.493, 7.429], [8.412, 2.066, 10.956], [1.8, 0.946, 9.429], [6.517, 5.722, 14.989], [9.624, 7.906, 7.516], [0.5, 0.438, 10.265], [9.685, 6.26, 15.233], [0.38, 5.407, 14.476], [3.758, 10.454, 10.754], [0.422, 7.996, 5.151], [0.777, 10.347, 11.752], [6.619, 5.867, 10.723], [5.36, 6.353, 9.836], [3.931, 3.467, 7.061], [6.352, 2.299, 7.161], [4.395, 0.877, 6.25], [0.125, 0.099, 5.093], [2.744, 9.601, 5.3], [5.899, 8.89, 18.306], [1.278, 0.815, 13.014], [9.46, 7.758, 5.88], [8.344, 2.036, 15.238], [7.792, 2.586, 6.507], [8.871, 6.288, 5.66], [6.945, 7.409, 12.932], [7.064, 1.29, 10.458], [4.676, 9.005, 12.656], [8.246, 1.367, 5.518], [4.061, 10.456, 12.382], [8.867, 2.793, 7.718], [1.41, 2.244, 12.297], [2.251, 5.004, 8.592], [7.91, 5.144, 8.042], [9.556, 0.943, 15.339], [3.472, 9.816, 8.073], [10.477, 9.546, 9.562], [1.638, 2.348, 17.406], [9.909, 8.506, 13.385], [1.443, 9.458, 22.904], [5.129, 1.098, 12.732], [8.52, 8.155, 17.039], [5.572, 0.65, 17.032], [3.049, 5.868, 19.252], [6.685, 5.96, 22.907], [10.467, 1.241, 16.695], [5.938, 3.221, 15.796], [1.757, 7.708, 21.087], [9.5, 9.463, 22.854], [9.497, 5.967, 22.862], [8.044, 0.615, 17.474], [0.849, 4.337, 17.672], [5.538, 0.71, 22.476], [4.288, 4.218, 20.894], [8.13, 5.964, 21.385], [6.166, 8.372, 15.28], [4.581, 7.586, 18.833], [4.287, 0.71, 20.889], [7.013, 4.212, 21.091], [9.794, 8.283, 15.342], [7.012, 0.712, 21.091], [2.763, 2.82, 15.769], [4.243, 5.97, 22.852], [8.814, 5.94, 19.202], [0.286, 2.309, 18.982], [5.542, 4.212, 22.479], [4.299, 0.796, 18.6], [7.012, 7.712, 21.093], [4.596, 4.372, 18.844], [1.761, 0.71, 21.087], [9.54, 0.712, 20.901], [9.499, 2.462, 22.856], [6.686, 9.462, 22.907], [1.758, 4.214, 21.081], [2.875, 9.46, 21.371], [4.244, 9.463, 22.844], [9.553, 0.694, 18.792], [1.894, 9.158, 17.549], [0.295, 0.71, 22.482], [9.539, 4.214, 20.902], [5.537, 7.711, 22.479], [2.867, 4.216, 13.259], [0.296, 4.211, 22.482], [1.765, 5.635, 15.324], [0.293, 7.709, 22.485], [3.331, 9.443, 19.235], [1.442, 5.957, 22.905], [1.022, 8.998, 15.804], [1.442, 2.464, 22.898], [8.335, 3.92, 17.074], [3.084, 2.506, 19.01], [7.023, 2.326, 17.305], [2.878, 5.962, 21.374], [8.128, 9.462, 21.383], [4.245, 2.463, 22.843], [9.535, 4.074, 18.689], [6.686, 2.462, 22.903], [5.649, 3.857, 13.183], [8.171, 5.154, 12.725], [8.13, 2.462, 21.381], [9.473, 7.827, 18.784], [2.877, 2.463, 21.369], [5.596, 2.614, 18.698], [8.263, 2.485, 19.23], [9.54, 7.709, 20.901], [0.718, 7.264, 17.914], [2.074, 5.916, 17.292], [6.921, 9.508, 16.744], [4.287, 7.71, 20.891], [4.173, 4.107, 14.922], [2.385, 7.836, 12.421], [2.681, 0.546, 17.372], [10.2, 3.92, 14.491], [0.346, 9.625, 18.724], [3.287, 7.661, 17.252], [5.767, 2.704, 11.512], [8.405, 9.463, 19.381], [8.043, 4.11, 14.549], [7.995, 2.422, 12.474], [0.489, 5.941, 12.968], [3.87, 4.864, 17.013], [5.719, 5.946, 18.891], [0.329, 7.7, 11.769]]}, "structure_after_r2SCAN": {"cell_angstrom": [10.5, 10.5, 28.0], "elements": "O O O O Si Si O Si Si Si Si O O Si O O O O Si O O O Si O O O Si Si O Si Si Si Si O O O O Si O O O Si O Si O O O O Si O O O O O O Si Si O Si O O O O O Si O O O O Si O O Hf O O O O O O O O O O O O O O Hf O Hf O Hf O O Hf O O O O O Hf Hf O Hf O O O O O Hf O Hf Hf Hf O Hf O Hf O Hf O O O O O O Hf Hf Hf O Hf O O O Hf Hf Hf O O O O Hf Hf O Pa O O O O O Pa O Pa O O O O Pa", "tags": "11100110101111110100100100100100010101110111101110000011010011101010010111211112112221122211221212112121222222211222121212121112221211212112111211111111111111", "positions_angstrom": [[1.532, 4.354, 10.978], [8.744, 9.973, 15.28], [0.964, 6.732, 9.987], [1.158, 9.436, 7.17], [10.282, 9.322, 7.977], [7.687, 6.366, 11.871], [2.786, 0.176, 13.32], [3.871, 9.848, 6.485], [2.427, 3.432, 11.913], [7.702, 5.45, 6.436], [3.374, 0.433, 9.269], [4.328, 6.912, 10.917], [8.886, 7.084, 11.11], [6.071, 7.074, 14.272], [3.745, 2.919, 11.114], [4.549, 6.668, 13.68], [6.388, 6.367, 6.237], [0.188, 0.838, 14.121], [8.786, 3.986, 8.829], [4.925, 8.612, 6.315], [10.259, 4.532, 9.075], [4.45, 1.598, 8.806], [5.206, 7.167, 6.998], [9.837, 1.486, 10.399], [5.641, 7.363, 8.563], [8.546, 9.056, 5.397], [3.958, 7.53, 12.388], [4.771, 2.083, 7.293], [7.656, 3.997, 5.702], [1.103, 5.169, 9.673], [1.164, 9.407, 5.559], [3.706, 4.853, 7.893], [9.131, 0.048, 5.8], [4.821, 4.957, 9.104], [3.899, 6.18, 6.957], [8.155, 3.507, 10.212], [9.299, 10.493, 7.429], [8.432, 2.037, 10.95], [1.805, 0.938, 9.429], [6.492, 5.682, 15.006], [9.624, 7.906, 7.516], [0.52, 0.408, 10.267], [9.645, 6.178, 15.197], [0.371, 5.352, 14.452], [3.751, 10.418, 10.74], [0.422, 7.996, 5.151], [0.808, 10.302, 11.747], [6.634, 5.844, 10.714], [5.375, 6.333, 9.825], [3.931, 3.467, 7.061], [6.352, 2.299, 7.161], [4.395, 0.877, 6.25], [0.125, 0.099, 5.093], [2.744, 9.601, 5.3], [5.897, 8.789, 18.272], [1.316, 0.767, 13.006], [9.46, 7.758, 5.88], [8.376, 1.979, 15.212], [7.792, 2.586, 6.507], [8.871, 6.288, 5.66], [6.953, 7.354, 12.932], [7.063, 1.286, 10.47], [4.715, 8.954, 12.603], [8.246, 1.367, 5.518], [4.082, 10.4, 12.354], [8.867, 2.793, 7.718], [1.46, 2.192, 12.291], [2.251, 5.004, 8.592], [7.91, 5.144, 8.042], [9.572, 0.877, 15.318], [3.472, 9.816, 8.073], [10.486, 9.523, 9.564], [1.64, 2.282, 17.39], [9.888, 8.442, 13.37], [1.441, 9.382, 22.887], [5.158, 1.044, 12.679], [8.522, 8.085, 17.012], [5.59, 0.585, 17.052], [3.03, 5.791, 19.232], [6.683, 5.884, 22.89], [10.494, 1.161, 16.667], [5.967, 3.197, 15.82], [1.755, 7.632, 21.071], [9.498, 9.387, 22.838], [9.495, 5.892, 22.845], [8.063, 0.55, 17.444], [0.847, 4.27, 17.67], [5.536, 0.635, 22.459], [4.286, 4.142, 20.877], [8.127, 5.888, 21.368], [6.156, 8.335, 15.262], [4.563, 7.517, 18.82], [4.285, 0.635, 20.872], [7.011, 4.137, 21.074], [9.786, 8.208, 15.32], [7.01, 0.636, 21.074], [2.828, 2.825, 15.797], [4.241, 5.894, 22.836], [8.817, 5.865, 19.181], [0.295, 2.232, 18.966], [5.539, 4.136, 22.462], [4.292, 0.733, 18.594], [7.009, 7.636, 21.077], [4.587, 4.307, 18.839], [1.758, 0.635, 21.07], [9.538, 0.636, 20.884], [9.497, 2.386, 22.839], [6.684, 9.386, 22.89], [1.756, 4.138, 21.065], [2.873, 9.384, 21.354], [4.242, 9.387, 22.827], [9.562, 0.615, 18.778], [1.891, 9.104, 17.512], [0.293, 0.634, 22.465], [9.537, 4.138, 20.885], [5.535, 7.635, 22.463], [2.956, 4.129, 13.261], [0.294, 4.135, 22.466], [1.747, 5.558, 15.322], [0.291, 7.633, 22.469], [3.327, 9.374, 19.211], [1.44, 5.881, 22.888], [1.011, 8.929, 15.77], [1.44, 2.388, 22.882], [8.354, 3.854, 17.036], [3.08, 2.444, 18.99], [7.028, 2.255, 17.325], [2.876, 5.886, 21.357], [8.126, 9.386, 21.366], [4.243, 2.387, 22.826], [9.537, 4.006, 18.67], [6.684, 2.386, 22.886], [5.734, 3.735, 13.265], [8.149, 5.09, 12.756], [8.128, 2.386, 21.365], [9.464, 7.754, 18.763], [2.875, 2.387, 21.352], [5.593, 2.548, 18.707], [8.262, 2.42, 19.2], [9.538, 7.633, 20.884], [0.702, 7.202, 17.876], [2.055, 5.854, 17.292], [6.93, 9.442, 16.743], [4.285, 7.634, 20.874], [4.22, 4.126, 14.964], [2.398, 7.81, 12.427], [2.694, 0.49, 17.348], [10.181, 3.873, 14.458], [0.346, 9.551, 18.699], [3.267, 7.599, 17.24], [5.813, 2.676, 11.55], [8.394, 9.394, 19.351], [8.037, 4.044, 14.577], [8.035, 2.389, 12.47], [0.521, 5.934, 12.964], [3.899, 4.868, 17.002], [5.702, 5.874, 18.919], [0.348, 7.682, 11.772]]}, "run_times": ["melt and quench of 2 cells with the learned potential PET-MAD, 64 runs (158 atoms): 2,570 to 5,644 s each on 4 vCPUs (AMD EPYC, Intel Xeon).", "r²SCAN relaxation, 128 runs (158 atoms): 248 to 4,506 s each on 16 vCPUs (AMD EPYC, Intel Xeon).", "HSE06 single point, 4 runs (158 atoms): 393 to 903 s each on 16 vCPUs (AMD EPYC, Intel Xeon)."]}